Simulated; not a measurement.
{"formula": "C8H6N4OS", "space_group": "P-1", "property": "orbital make-up of the electronic states", "method": {"name": "r²SCAN+rVV10, with Löwdin's projections of the states", "program": "our DFT code", "known_error": "In our tests on 61 crystals, our DFT code and VASP agreed within 0.05 eV on a centre and 1 point on a share nine times in ten, but another choice of orbitals often changes a share by 10 to 60% of itself, and typically moves a centre by 0.1 eV, or by 0.3 for an early metal's d and 0.7 for a metal's p."}, "notes": ["Our DFT code projects the states on free atoms' orbitals, made orthogonal by Löwdin's method, and our own script averages over energy, so counts and shares are approximate.", "A shell's centre is the mean energy of the middle 80% of its filled states, over all its element's atoms, and its marks are the means around their 10% and 90% points. Its count includes its share of the bonds, so a formally empty shell has one too.", "Energies are from the valence-band top, and states are counted down to −12 eV. A shell may have gaps between its marks, so its centre is a mean and needn't be a level. Weight in a distant band can pull a mark far out, and the centre too.", "The shares of the highest filled and the lowest empty state are means over any states that are degenerate with them. Those within 0.3 eV can differ, since a flatter band nearby can outweigh that state.", "The rest of the states lies in shells that aren't named, such as most elements' outer s, or in no orbital, as between the atoms.", "The remaining notes are on the crystal's structure and ground state.", "In a crystal of molecules, the gap in r²SCAN+rVV10 was typically 35 to 45% narrower than by G₀W₀ in our tests."], "caution": "Some of these results are doubtful; see the notes after them.", "structure": {"cell": {"a": 5.837, "b": 7.216, "c": 10.643, "alpha": 79.56, "beta": 87.18, "gamma": 73.17}, "sites": [["C", "2i", 0.0556, 0.0412, 0.3377], ["C", "2i", 0.1003, 0.0749, 0.65], ["C", "2i", 0.1612, 0.266, 0.9946], ["C", "2i", 0.258, 0.6932, 0.6526], ["C", "2i", 0.3639, 0.3529, 0.8189], ["C", "2i", 0.3685, 0.2222, 0.0667], ["C", "2i", 0.4263, 0.6924, 0.1107], ["C", "2i", 0.4164, 0.807, 0.6362], ["H", "2i", -0.0048, 0.2469, 0.0381], ["H", "2i", 0.0312, 0.2315, 0.649], ["H", "2i", 0.2475, 0.9753, 0.3325], ["H", "2i", 0.2611, 0.6746, 0.1558], ["H", "2i", 0.3677, 0.1694, 0.1685], ["H", "2i", 0.3933, 0.2579, 0.3769], ["O", "2i", 0.3687, 0.6036, 0.3829], ["N", "2i", 0.0241, 0.7651, 0.6653], ["N", "2i", 0.1586, 0.3325, 0.869], ["N", "2i", 0.3358, 0.9996, 0.6377], ["N", "2i", 0.4253, 0.7573, 0.9849], ["S", "2i", 0.3713, 0.4329, 0.647]], "relaxed_in": "r²SCAN+rVV10", "starting_structure": "a measured one from the Crystallography Open Database"}, "values": {"filled_shells": {"C 2p": {"electrons_per_atom": 2.7, "centre_eV": -5.54, "lower_mark_eV": -10.5, "upper_mark_eV": -1.3}, "H 1s": {"electrons_per_atom": 0.7, "centre_eV": -6.18, "lower_mark_eV": -10.3, "upper_mark_eV": -3.2}, "O 2p": {"electrons_per_atom": 4.8, "centre_eV": -2.81, "lower_mark_eV": -6.3, "upper_mark_eV": -0.3}, "N 2p": {"electrons_per_atom": 3.5, "centre_eV": -4.05, "lower_mark_eV": -9.6, "upper_mark_eV": -0.8}, "S 3p": {"electrons_per_atom": 2.7, "centre_eV": -4.99, "lower_mark_eV": -8.4, "upper_mark_eV": -0.5}}, "shares_within_0.3_eV_of_the_valence_band_top_percent": {"N 2p": 31, "O 2p": 23, "C 2p": 20, "S 3p": 12, "H 1s": 2, "the rest": 12}, "shares_within_0.3_eV_of_the_conduction_band_bottom_percent": {"N 2p": 55, "C 2p": 39, "S 3p": 1, "the rest": 6}, "shares_of_the_highest_filled_state_percent": {"N 2p": 41, "C 2p": 21, "O 2p": 13, "S 3p": 8, "H 1s": 3, "the rest": 14}, "shares_of_the_lowest_empty_state_percent": {"N 2p": 56, "C 2p": 37, "the rest": 7}}, "ground_state": {"method": "r²SCAN+rVV10", "program": "our DFT code", "energy_above_hull_meV_per_atom": 350, "magnetic_order": "none"}, "notes_on_the_results": {"notes": ["What a shell has below the lowest energy that is counted, as in the 2s bands of N, O and F, is left out, so its count can be short. That limit may run through a band here, so the marks and centres of C 2p and H 1s may depend on it.", "The remaining notes are on the crystal's structure and ground state.", "Its volume ends 6% smaller than in the measured structure from which it began. The calculation leaves out thermal and zero-point expansion."]}, "run_times": {"this_property": ["Our DFT code, r²SCAN+rVV10 single point with density of states (40 atoms, 60 k-points, 480-point k-mesh for the density of states): 83 s on 16 vCPUs (AMD EPYC)."]}}